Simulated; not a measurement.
{"subject": "Diffusion of one Ta adatom on Al(110)", "series": ["Adatoms on Al(110), in which the adatom changes", "Ta adatoms on metals' fcc (110) faces, in which the substrate's metal changes"], "substrate": "The cell has Al₈₄ and one adatom, in 11.28 × 11.97 Å at 90°, and is 24.0 Å high. It was cut from the fcc crystal (a = 3.990 Å in r²SCAN+rVV10), with close-packed rows along x, and its lowest 36 atoms are held. The clean slab was relaxed in each semilocal method, also from one random shake, which found nothing lower by over 0.02 eV. No other reconstruction was tried, whatever the real face does.", "method": {"r²SCAN+rVV10": "Plane-wave PAW in the DFT code, with a cutoff of 450 eV (the middle of a smooth one), 3 × 3 k-points centred on Γ, Gaussian smearing of 0.15 eV extrapolated to zero, and a dipole correction. Spin is collinear, with a free moment. Each site and saddle is converged to 0.03 eV/Å on DFT's own forces, and each saddle's DFT curvature along its path is negative or nearly zero, unless a doubt says otherwise. Forces had an SCF tolerance of 1e-6 eV an atom, which is looser than the default. Each energy had the default, and the program's search for lower electronic states.", "PBEsol": "Converged in the same way at its own lattice constant (+0.6%), with a cutoff of 420 eV. Its points began at r²SCAN+rVV10's, and it had no search of its own for other sites or paths.", "RPBE": "Converged in the same way at its own lattice constant (+1.9%), with a cutoff of 420 eV. Its points began at r²SCAN+rVV10's, and it had no search of its own for other sites or paths.", "search": "The learned potential PET-MAD-S v1.6.0, corrected to this case's 24 r²SCAN+rVV10 points, proposed the structures. From 7 unlike places it found 1 site and traced 3 paths between sites. Exchange with the surface's atoms isn't covered. Every energy here is DFT's, but which sites a saddle joins, and the stability of each point in other directions, rest on that corrected potential.", "left_out": "The energies have no zero-point or thermal part, and no spin–orbit coupling. The cell is neutral, and the surface has no defects but those named."}, "known_errors": ["Against 87 measured barriers on flat faces, mostly of metals, r²SCAN+rVV10's median error is 26% (0.08 eV), more often too high than too low, which misses our mark of 20%. Between cases that share an adatom or a substrate and differ by over 0.1 eV, it has the right order in 169 of 186 pairs, with a mean error of 47% of the mean difference. The measurements have errors too, and those of different laboratories sometimes differ severalfold. On the 67 that all three have, the median errors are 25% in r²SCAN+rVV10, 26% in PBEsol and 19% in RPBE.", "Against 26 measured adsorption energies of metal atoms, nearly all on metals, r²SCAN+rVV10's median error is 26% (0.53 eV; always guessing the measured median gives 15%), and it binds too strongly in 21. That misses our mark of 10%.", "A harder search from other starts, begun on another potential, was made for 24 random cases of this sort. It changed none of 31 barriers by over 0.03 eV, and 2 more had a value in only one of the searches. Rearranged structures are only met by chance, and it met one over 0.1 eV below the usual search's lowest in 1 of those cases. In one its lowest site was 1.6 eV (20%) higher.", "In 15 random cases on flat metals, two more layers with a finer k-mesh and more vacuum changed barriers by a mean of 0.01 eV (2% of their mean size) and at most 0.03 eV, and adsorption energies by a mean of 0.04 eV (1% or less of their mean size) and at most 0.14 eV. In 1 case the larger cell gave no barrier. In one more the two cells' lowest sites were unlike structures, 2.8 eV apart.", "In 11 random cases on flat metals, a wider cell changed barriers by a mean of 0.01 eV (3% of their mean size) and at most 0.07 eV, and adsorption energies by a mean of 0.04 eV (1% of their mean size) and at most 0.11 eV. In one more the two cells' lowest sites were unlike structures, 1.1 eV apart."], "meanings": "An adsorption energy is from the clean slab and the free atom, and is negative where the atom binds. A barrier for hopping is the highest saddle on the lowest route that was found from the adatom's lowest site to a copy of it, less that site's energy. A structure counts as rearranged, and not as a site, if an atom of the slab has left its place, or if the adatom lies over 2 Å below where it would touch the slab from above (by covalent radii).", "doubts": ["Some of these results are doubtful; see the notes after them."], "energies_eV": {"barrier for hopping, in the easiest direction": {"r²SCAN+rVV10": 2.5, "PBEsol": 2.479, "RPBE": 2.139}, "adsorption energy": {"r²SCAN+rVV10": -6.138, "PBEsol": -6.895, "RPBE": -5.688}, "adsorption energy in the rearranged structure": {"r²SCAN+rVV10": -7.746}}, "not_found": ["r²SCAN+rVV10 has no barrier for hopping in any other direction, as the paths that were tried lead down into a rearranged structure."], "agreement_between_methods": ["The barrier for hopping spans 0.361 eV among these 3 methods, or 15% of their mean size.", "The adsorption energy spans 1.207 eV among these 3 methods, or 19% of their mean size.", "They agree on the sign of each energy that more than one of them gives."], "routes_in_r²SCAN+rVV10": {"barrier for hopping, in the easiest direction": "The route runs across the close-packed rows. On the corrected potential the route has 1 move, of 4.0 Å, and advances by (0.0, -4.0) Å."}, "sites_and_saddles_in_r²SCAN+rVV10": {"lowest site": {"place": "0.6 Å from a hollow of the trough", "nearest_neighbours_A": "1 Al at 2.56, 2 Al at 2.60, 2 Al at 2.73, 1 Al at 2.82", "height_over_the_clean_slab's_outermost_atom_A": 0.95, "most_displaced_atom_of_the_slab": "Al, by 0.38 Å", "adatom's_Bader_charge_e": -1.73, "adatom's_Hirshfeld_moment_muB": 0.0, "change_in_the_work_function_eV": -0.06, "atoms_around_the_adatom_A": "Ta 0.00 0.00 0.00; Al 0.66 0.00 -2.47; Al -0.94 -2.30 -0.77; Al -0.94 2.30 -0.77; Al 1.94 1.75 -0.81; Al 1.94 -1.75 -0.81; Al -2.07 0.00 -1.91"}, "saddle of the hop in the easiest direction": {"energy_over_the_lowest_site_eV": 2.5, "nearest_neighbours_A": "2 Al at 2.50, 1 Al at 2.76, 1 Al at 2.77", "height_over_the_clean_slab's_outermost_atom_A": 1.83, "most_displaced_atom_of_the_slab": "Al, by 0.95 Å, with its neighbours 2 Al at 2.66, 1 Ta at 2.77 Å", "adatom's_Hirshfeld_moment_muB": 1.67, "cell's_moment_muB": 1.68, "change_in_the_work_function_eV": -0.41, "adatom's_rough_share_of_the_motion_along_the_path": 0.57, "atoms_around_the_adatom_A": "Ta 0.00 0.00 0.00; Al -1.99 0.01 -1.51; Al 1.99 0.01 -1.52; Al 0.00 -1.60 -2.25; Al 0.00 1.62 -2.24; Al 1.42 -3.94 -1.84; Al -1.42 -3.94 -1.84; Al 1.42 3.96 -1.84; Al -1.42 3.96 -1.84"}, "rearranged structure": {"energy_over_the_lowest_site_eV": -1.608, "nearest_neighbours_A": "2 Al at 2.68, 1 Al at 2.72, 1 Al at 2.73, 1 Al at 2.79, 1 Al at 2.80, 1 Al at 2.81, 1 Al at 2.85", "height_over_the_clean_slab's_outermost_atom_A": -0.03, "most_displaced_atom_of_the_slab": "Al, by 2.89 Å, with its neighbours 1 Al at 2.63, 1 Al at 2.68, 1 Al at 2.71, 1 Ta at 2.73 Å", "adatom's_Bader_charge_e": -1.1, "adatom's_Hirshfeld_moment_muB": 0.0, "change_in_the_work_function_eV": 0.13, "atoms_around_the_adatom_A": "Ta 0.00 0.00 0.00; Al -1.47 -1.75 -1.40; Al 1.50 -1.72 -1.42; Al -0.03 0.25 -2.71; Al -1.53 -1.77 1.40; Al -1.39 2.16 -1.09; Al 1.39 2.16 -1.12; Al 2.80 0.16 0.10; Al -2.84 0.19 0.06; Al 0.13 -3.44 0.13; Al 2.84 0.29 -2.76; Al -2.86 0.27 -2.77"}}, "clean_surface": {"work_function_eV": {"r²SCAN+rVV10": 4.03, "PBEsol": 4.01, "RPBE": 3.91}}, "free_atom": {"moment_muB": {"r²SCAN+rVV10": 3.0, "PBEsol": 3.0, "RPBE": 3.0}}, "notes_on_the_results": {"doubts": ["The search met a structure in which the atom has gone beneath the surface, or displaced or reacted with its atoms, and which is 1.61 eV lower in r²SCAN+rVV10. So any barriers are those of a metastable adatom, and the barrier to that structure, which wasn't calculated, may be lower.", "In r²SCAN+rVV10 a path between sites that is lower than the hop leads down into a rearranged structure, on the corrected potential. It wasn't counted as a hop, so the atom may well sink or react before it hops, and no rates are given."]}, "run_times": ["r²SCAN+rVV10 relaxation of a bulk metal in the DFT code (1 atoms): 7 s on 8 vCPUs (AMD EPYC).", "r²SCAN+rVV10 relaxation of a clean slab (84 atoms): 137 s on 16 vCPUs (AMD EPYC).", "search for sites and paths on the learned potential PET-MAD-S v1.6.0 (85 atoms): 288 s on 8 vCPUs (Intel Xeon).", "r²SCAN+rVV10 single points that steer the search in the DFT code, 6 runs (85 atoms): 11 to 15 s each on one H100.", "search for sites and paths on the learned potential PET-MAD-S v1.6.0, corrected to the DFT points so far, 3 runs (85 atoms): 364 to 1,153 s each on 8 vCPUs (AMD EPYC).", "r²SCAN+rVV10 points that settle a minimum, and its search for lower states, in the DFT code, 2 runs (85 atoms): 42 to 54 s each on one H100.", "r²SCAN+rVV10 points that settle a saddle, and its search for lower states, in the DFT code, 3 runs (85 atoms): 42 to 62 s each on one H100.", "r²SCAN+rVV10 single point of a clean slab, with the search for lower states, in the DFT code (84 atoms): 140 s on 16 vCPUs (AMD EPYC).", "r²SCAN+rVV10 states of a free atom in the DFT code (1 atoms): 49 s on 8 vCPUs (AMD EPYC).", "r²SCAN+rVV10 single points for the adatom's vibrations in the DFT code, 2 runs (85 atoms): 17 to 33 s each on one H100.", "PBEsol relaxation of a bulk metal in the DFT code (1 atoms): 5 s on 8 vCPUs (AMD EPYC).", "PBEsol relaxation of a clean slab, 2 runs (84 atoms): 12 to 55 s each on 16 vCPUs (AMD EPYC).", "PBEsol single point of a clean slab, with the search for lower states, in the DFT code (84 atoms): 99 s on 16 vCPUs (AMD EPYC).", "PBEsol states of a free atom in the DFT code (1 atoms): 16 s on 8 vCPUs (AMD EPYC).", "PBEsol points that settle a minimum, and its search for lower states, in the DFT code (85 atoms): 32 s on one H100.", "PBEsol points that settle a saddle, and its search for lower states, in the DFT code (85 atoms): 42 s on one H100.", "RPBE relaxation of a bulk metal in the DFT code (1 atoms): 6 s on 8 vCPUs (AMD EPYC).", "RPBE relaxation of a clean slab, 2 runs (84 atoms): 13 to 66 s each on 16 vCPUs (AMD EPYC).", "RPBE single point of a clean slab, with the search for lower states, in the DFT code (84 atoms): 122 s on 16 vCPUs (AMD EPYC).", "RPBE states of a free atom in the DFT code (1 atoms): 17 s on 8 vCPUs (AMD EPYC).", "RPBE points that settle a minimum, and its search for lower states, in the DFT code (85 atoms): 49 s on one H100.", "RPBE points that settle a saddle, and its search for lower states, in the DFT code (85 atoms): 38 s on one H100."]}